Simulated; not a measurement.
{"title": "The residual resistivity of Mo (bcc) with Mg on sites of Mo, 6.0 for each 100 of all its sites", "composition, at.%": {"Mo": 94.0, "Mg": 6.0}, "the perfect crystal": "Mo (bcc), Im-3m (229)", "series": ["The residual resistivity of Mo (bcc) with Mg on sites of Mo", "The residual resistivity of Mo (bcc) with defects, about 6 for each 100 of all the crystal's sites", "The residual resistivity of metals with Mg on sites of the host, about 6 for each 100 of all the crystal's sites"], "method": "The Kubo–Greenwood formula, summed by our own script on the levels and velocities of plane-wave PAW DFT in VASP 6.6.1, in r²SCAN, PBEsol and LDA, all on structures that PBEsol relaxed at 400 eV on 2×2×2 k-points. Each method has one self-consistent run on each cell, on 8 other inequivalent k-points, at 400 eV, with a Gaussian smearing of 0.1 eV and the PBE PAW datasets Mg and Mo. The runs have no spin, and no moments were tried. A periodic cell conducts perfectly by itself, so each one's conductivity, as a mean over directions, was summed with an added scattering rate η of 0.1 to 0.5 eV (a Lorentzian's half width), and fitted to 1/(ρ + aη) + cη. The result is the cells' mean ρ, and the extrapolation is our own. The atoms are at rest, so it leaves out phonons, as well as grain boundaries, surfaces, spin–orbit coupling and localisation beyond the cell.", "structures found by": "Three supercells of different shapes each had 200 Mo sites. In each, 12 random Mo atoms were replaced by Mg. Each cell was shaken and relaxed on the learned potential PET-MAD, and PBEsol then relaxed its atoms and its cell. The disorder is frozen in, and wasn't annealed. We didn't calculate whether the crystal would hold so much, or would hold it in this form, so a real film may instead have other defects, clusters or a second phase.", "our tests": "We compared about 680 of our results with about 3 defects for each 100 sites, in PBEsol, with the dilute limit by another method and program, which they needn't match exactly. In hosts with ample carriers, about 530 defects with no spin gave a median of 0.99 times that limit, with four fifths between 0.78 and 1.22 times, and all between 0.3 and 2.5. Another 70 weak scatterers, whose limit is under 5 µΩ·cm, gave 0.8 to 2.3 times, and 34 that were run with spin 0.2 to 1.9. In semimetals and other hosts with few carriers, 46 gave 0.1 to 3.3 times. That leaves out the cases that we call unresolved and ten whose guests lay in another place, and no larger amount was compared. The functionals share these errors, so their spread is no bound on them.", "lab check": "This method narrowly passed its lab check on crystals. r²SCAN (or PBEsol, for three with moments) was off by a factor of 1.32 on average, where our limit for passing is 1.35, against the measured residual resistivities of 21 crystals with 2 to 26% of vacancies or solutes. It gave 0.6 to 1.3 times the measured value, but 3.5 times for one nitride whose perfect crystal is unstable. It put in the right order all ten pairs that differ only in amount, and whose measured values differ by over 20%. None had interstitials or exchanged atoms, and none was of NiAl, TiN, Ru, Mo, Rh or Ir.", "results": {"r²SCAN": {"the residual resistivity, in µΩ·cm": 33.5, "the same from each cell alone, µΩ·cm": [32.6, 31.1, 36.8], "the same from η of 0.2 to 0.6 eV, µΩ·cm": 35.8, "the same for the perfect crystal, which should give zero, µΩ·cm": 0.1, "states at the Fermi level, per eV and atom": 0.53, "the perfect crystal's states there": 0.52}, "PBEsol": {"the residual resistivity, in µΩ·cm": 32.7, "the same from each cell alone, µΩ·cm": [31.2, 30.1, 36.6], "the same from η of 0.2 to 0.6 eV, µΩ·cm": 34.8, "the same for the perfect crystal, which should give zero, µΩ·cm": 0.1, "states at the Fermi level, per eV and atom": 0.57, "the perfect crystal's states there": 0.57}, "LDA": {"the residual resistivity, in µΩ·cm": 32.0, "the same from each cell alone, µΩ·cm": [30.4, 29.4, 36.3], "the same from η of 0.2 to 0.6 eV, µΩ·cm": 34.1, "the same for the perfect crystal, which should give zero, µΩ·cm": 0.1, "states at the Fermi level, per eV and atom": 0.57, "the perfect crystal's states there": 0.57}}, "the methods' range, as % of their mean": 5, "the resistivity over the number of defects for each 100 of all the sites, µΩ·cm": {"r²SCAN": 5.6, "PBEsol": 5.5, "LDA": 5.3}, "each element's rough share of the states at the Fermi level within the atoms' spheres, in r²SCAN, %": {"Mo": 100, "Mg": 0}, "the relaxed cells, in PBEsol": {"density, g/cm³": 9.96, "the perfect crystal's density, g/cm³": 10.5, "swelling over the perfect crystal with as many sites, % by volume (unsure by 0.5 points or more)": 0.4, "the largest principal strain of any cell against the perfect crystal, at equal volumes, % (unsure by up to 2 points)": 0.1, "rms move of the atoms from their sites, Å": 0.04, "shortest and typical distance from an atom of the first element to the nearest of the second, Å": {"Mg–Mg": [2.7, 3.18], "Mg–Mo": [2.72, 2.74], "Mo–Mo": [2.57, 2.66]}}, "the first cell": {"vectors, Å": [[-3.122, -6.248, -12.499], [3.133, -12.502, 6.249], [-14.072, -1.555, 4.69]], "atoms, Å": [["Mg", -4.68, -17.2, -4.68], ["Mg", -7.8, -17.19, 1.57], ["Mg", -1.54, -14.04, -1.55], ["Mg", 0.02, -12.49, 0.01], ["Mg", -9.37, -9.34, 0.0], ["Mg", -9.39, -6.27, 0.0], ["Mg", -9.38, -12.49, 6.26], ["Mg", -1.56, -4.68, -1.53], ["Mg", -0.01, -9.37, 3.13], ["Mg", -4.7, -7.81, 4.68], ["Mg", -1.54, -4.68, 1.52], ["Mg", -10.94, -4.69, 4.69], ["Mo", -9.38, -18.73, -3.13], ["Mo", -7.77, -17.2, -4.67], ["Mo", -6.25, -15.63, -6.24], ["Mo", -6.28, -18.78, -3.1], ["Mo", -3.09, -15.6, -6.31], ["Mo", -1.53, -14.03, -7.77], ["Mo", -1.58, -17.19, -4.68], ["Mo", -14.05, -14.05, -4.69], ["Mo", -12.49, -12.54, -6.22], ["Mo", -14.06, -17.17, -1.55], ["Mo", -12.49, -15.6, -3.12], ["Mo", -10.94, -14.04, -4.67], ["Mo", -9.4, -12.46, -6.22], ["Mo", -7.82, -10.97, -7.81], ["Mo", -6.27, -9.35, -9.36], ["Mo", -4.69, -7.84, -10.93], ["Mo", -12.52, -18.73, 0.0], ["Mo", -10.94, -17.19, -1.56], ["Mo", -9.38, -15.63, -3.12], ["Mo", -7.81, -14.06, -4.72], ["Mo", -6.22, -12.47, -6.21], ["Mo", -4.68, -10.92, -7.85], ["Mo", -3.1, -9.35, -9.34], ["Mo", -7.81, -17.18, -1.53], ["Mo", -6.28, -15.6, -3.1], ["Mo", -4.68, -14.11, -4.67], ["Mo", -3.12, -12.49, -6.25], ["Mo", -1.55, -10.93, -7.8], ["Mo", -4.68, -17.19, -1.6], ["Mo", -3.11, -15.62, -3.12], ["Mo", -1.55, -14.06, -4.64], ["Mo", 0.04, -15.65, -3.15], ["Mo", -15.64, -9.32, -6.22], ["Mo", -14.06, -7.83, -7.8], ["Mo", -14.05, -10.93, -4.72], ["Mo", -12.47, -9.36, -6.21], ["Mo", -10.93, -7.8, -7.83], ["Mo", -14.06, -14.05, -1.57], ["Mo", -12.5, -12.49, -3.12], ["Mo", -10.92, -10.92, -4.69], ["Mo", -9.37, -9.37, -6.25], ["Mo", -7.81, -7.83, -7.81], ["Mo", -6.22, -6.27, -9.34], ["Mo", -12.5, -15.62, -0.01], ["Mo", -10.93, -14.07, -1.56], ["Mo", -9.37, -12.51, -3.12], ["Mo", -7.81, -10.92, -4.68], ["Mo", -6.25, -9.37, -6.26], ["Mo", -4.69, -7.79, -7.81], ["Mo", -3.12, -6.25, -9.39], ["Mo", -10.9, -17.17, 1.57], ["Mo", -9.4, -15.59, -0.03], ["Mo", -7.8, -14.06, -1.58], ["Mo", -6.25, -12.5, -3.12], ["Mo", -4.68, -10.95, -4.7], ["Mo", -3.12, -9.38, -6.23], ["Mo", -1.56, -7.81, -7.81], ["Mo", -6.22, -15.6, -0.02], ["Mo", -4.65, -14.06, -1.55], ["Mo", -3.14, -12.47, -3.15], ["Mo", -1.57, -10.94, -4.7], ["Mo", -3.13, -15.65, 0.04], ["Mo", 0.05, -12.46, -3.16], ["Mo", 0.05, -15.65, 0.04], ["Mo", -14.07, -7.8, -4.68], ["Mo", -12.53, -6.27, -6.28], ["Mo", -14.08, -10.93, -1.57], ["Mo", -12.52, -9.36, -3.11], ["Mo", -10.94, -7.78, -4.72], ["Mo", -9.34, -6.27, -6.26], ["Mo", -12.51, -12.5, 0.0], ["Mo", -10.96, -10.97, -1.6], ["Mo", -9.38, -9.39, -3.1], ["Mo", -7.81, -7.81, -4.72], ["Mo", -6.24, -6.25, -6.24], ["Mo", -4.68, -4.64, -7.8], ["Mo", -12.48, -15.65, 3.09], ["Mo", -10.92, -14.06, 1.55], ["Mo", -9.38, -12.45, 0.01], ["Mo", -7.79, -10.97, -1.58], ["Mo", -6.24, -9.37, -3.14], ["Mo", -4.69, -7.82, -4.69], ["Mo", -3.12, -6.26, -6.27], ["Mo", -9.39, -15.6, 3.15], ["Mo", -7.81, -14.09, 1.55], ["Mo", -6.25, -12.5, 0.0], ["Mo", -4.69, -10.93, -1.56], ["Mo", -3.11, -9.36, -3.11], ["Mo", -1.56, -7.82, -4.69], ["Mo", -6.21, -15.59, 3.14], ["Mo", -4.7, -14.05, 1.58], ["Mo", -3.15, -12.46, 0.04], ["Mo", -1.59, -10.9, -1.6], ["Mo", 0.0, -9.36, -3.12], ["Mo", -1.59, -14.1, 1.59], ["Mo", 1.59, -14.1, 1.59], ["Mo", -15.63, -6.26, -3.12], ["Mo", -14.09, -7.8, -1.56], ["Mo", -12.54, -6.28, -3.11], ["Mo", -12.48, -9.37, 0.02], ["Mo", -11.01, -7.81, -1.64], ["Mo", -9.36, -6.27, -3.06], ["Mo", -7.84, -4.68, -4.71], ["Mo", -12.47, -12.46, 3.09], ["Mo", -10.95, -10.97, 1.57], ["Mo", -7.73, -7.81, -1.64], ["Mo", -6.25, -6.24, -3.13], ["Mo", -4.69, -4.7, -4.69], ["Mo", -10.99, -14.09, 4.66], ["Mo", -9.36, -12.5, 3.16], ["Mo", -7.79, -10.97, 1.59], ["Mo", -6.27, -9.38, -0.01], ["Mo", -4.66, -7.82, -1.55], ["Mo", -3.16, -6.27, -3.16], ["Mo", -1.55, -4.69, -4.66], ["Mo", -9.37, -15.59, 6.25], ["Mo", -7.78, -14.07, 4.66], ["Mo", -6.25, -12.49, 3.12], ["Mo", -4.7, -10.94, 1.56], ["Mo", -3.13, -9.37, -0.01], ["Mo", -1.55, -7.78, -1.57], ["Mo", -4.68, -14.05, 4.69], ["Mo", -3.14, -12.51, 3.13], ["Mo", -1.62, -10.94, 1.57], ["Mo", -0.01, -9.44, 0.04], ["Mo", -1.56, -14.07, 4.69], ["Mo", -0.01, -12.46, 3.09], ["Mo", -12.41, -12.48, 6.26], ["Mo", -14.07, -4.69, -1.56], ["Mo", -14.07, -7.82, 1.53], ["Mo", -12.48, -6.23, 0.0], ["Mo", -10.97, -4.66, -1.61], ["Mo", -12.51, -9.37, 3.14], ["Mo", -11.01, -7.82, 1.64], ["Mo", -7.79, -4.66, -1.58], ["Mo", -6.25, -3.13, -3.11], ["Mo", -10.96, -10.9, 4.67], ["Mo", -9.4, -9.38, 3.1], ["Mo", -7.74, -7.81, 1.63], ["Mo", -6.3, -6.24, -0.01], ["Mo", -4.66, -4.69, -1.56], ["Mo", -3.15, -3.08, -3.14], ["Mo", -10.96, -14.09, 7.84], ["Mo", -7.8, -10.91, 4.67], ["Mo", -6.28, -9.4, 3.11], ["Mo", -4.67, -7.81, 1.59], ["Mo", -3.21, -6.32, -0.01], ["Mo", -7.78, -14.07, 7.84], ["Mo", -6.29, -12.51, 6.24], ["Mo", -4.69, -10.91, 4.68], ["Mo", -3.08, -9.4, 3.09], ["Mo", -1.57, -7.75, 1.54], ["Mo", 0.08, -6.34, -0.01], ["Mo", -3.15, -12.53, 6.23], ["Mo", -1.58, -10.97, 4.76], ["Mo", 0.05, -12.51, 6.22], ["Mo", 1.59, -10.97, 4.72], ["Mo", -14.05, -4.67, 1.52], ["Mo", -12.57, -6.28, 3.11], ["Mo", -10.96, -4.66, 1.62], ["Mo", -9.39, -3.16, 0.0], ["Mo", -12.48, -9.34, 6.23], ["Mo", -10.91, -7.77, 4.71], ["Mo", -9.36, -6.26, 3.07], ["Mo", -7.78, -4.66, 1.58], ["Mo", -6.28, -3.12, 0.0], ["Mo", -10.99, -10.91, 7.85], ["Mo", -9.38, -9.41, 6.24], ["Mo", -7.78, -7.81, 4.72], ["Mo", -6.28, -6.23, 3.11], ["Mo", -4.65, -4.68, 1.56], ["Mo", -3.21, -3.06, 0.0], ["Mo", -1.57, -1.58, -1.56], ["Mo", -9.37, -12.49, 9.36], ["Mo", -7.78, -10.9, 7.84], ["Mo", -6.29, -9.39, 6.28], ["Mo", -3.12, -6.24, 3.13], ["Mo", 0.11, -3.04, 0.0], ["Mo", -1.64, -7.79, 4.72], ["Mo", 0.03, -6.31, 3.14], ["Mo", -12.53, -3.09, 3.1], ["Mo", -12.56, -6.25, 6.29], ["Mo", -9.35, -3.08, 3.11], ["Mo", -7.82, -1.57, 1.56], ["Mo", -7.85, -4.68, 4.69], ["Mo", -6.25, -3.13, 3.12], ["Mo", -4.7, -1.53, 1.56], ["Mo", -14.06, -20.27, -1.55]]}, "run_times": ["relaxations with the learned potential PET-MAD, and not DFT, 4 runs (200 atoms): 15 to 41 s each on 4 vCPUs (AMD EPYC, Intel Xeon).", "PBEsol relaxation, in VASP, 8 runs (200 atoms): 446 to 2,072 s each on 32 vCPUs (AMD EPYC, Intel Xeon).", "r²SCAN single point with optical matrix elements, in VASP, 6 runs (200 atoms): 2,181 to 3,648 s each on 32 vCPUs (AMD EPYC).", "PBEsol single point with optical matrix elements, in VASP, 6 runs (200 atoms): 1,168 to 3,046 s each on 32 vCPUs (AMD EPYC, Intel Xeon).", "LDA single point with optical matrix elements, in VASP, 6 runs (200 atoms): 1,130 to 2,623 s each on 32 vCPUs (AMD EPYC)."]}